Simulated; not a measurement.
{"formula": "Pd5AlSb", "space_group": "P4/mmm", "property": "relaxed structure and formation energy", "method": {"name": "r²SCAN", "program": "dft", "known_error": "On alloys and other crystals with few anions or none in our tests, it missed measured formation enthalpies by 0.05 eV per atom and volumes by 1.5% on average. Its competing phases and elements may have used any of our builds. Put on one zero, their energies agreed within 0.13 meV per atom in nine of ten, but about one magnetic run in fifty ended in another state."}, "notes": ["A learned potential took the relaxation's first steps, and DFT finished it. No distortion of lower symmetry was looked for, except any that an order of spins or orbitals brings, so the crystal may be unstable against one.", "The values with spin–orbit coupling rest on a further run, with no atom moved. All the others leave it out.", "The hull is built from a list of measured and predicted phases of these elements, in the same method. Most of those were relaxed by a learned potential and then loosely by DFT, which in a few left the potential's cell as it was.", "In our tests the cohesive energies of 22 transition metals missed by 0.4 eV per atom on average, and a compound carries its elements' errors in proportion.", "The states at the Fermi level are averaged over about 0.1 eV.", "A label such as Pd1 counts that element's sites, in the structure's order.", "The formation energy is relative to fcc Pd (ferromagnetic in r²SCAN, unlike the real metal; the moments lower that metal by about 10 meV per Pd atom), fcc Al and rhombohedral Sb.", "Our list of phases has no other structure of this formula, so none was compared."], "structure": {"cell": {"a": 3.985, "c": 7.242}, "sites": [["Pd", "1a", 0, 0, 0], ["Pd", "4i", 0, 0.5, 0.2557], ["Al", "1c", 0.5, 0.5, 0], ["Sb", "1b", 0, 0, 0.5]], "relaxed_in": "r²SCAN", "before_relaxation": {"source": "a calculated one, made by putting other elements into a structure from the Materials Project or the Crystallography Open Database and relaxing it with the learned potential PET-OMat", "space_group": "P4/mmm", "cell": {"a": 4.02, "c": 7.293}, "sites": [["Pd", "1a", 0, 0, 0], ["Pd", "4i", 0, 0.5, 0.2557], ["Al", "1c", 0.5, 0.5, 0], ["Sb", "1b", 0, 0, 0.5]]}}, "values": {"formation_energy_eV_per_atom": -0.58, "energy_above_hull_meV_per_atom": 19, "cohesive_energy_eV_per_atom": 4.39, "band_gap_eV": 0.0, "states_at_fermi_level_per_eV_per_atom": 0.15, "unenhanced_sommerfeld_coefficient_mJ_per_K2_per_mol_of_atoms": 0.36, "density_g_per_cm3": 9.83, "volume_Å3_per_atom": 16.43, "magnetic_order": "none", "formation_energy_with_spin_orbit_eV_per_atom": -0.575, "band_gap_with_spin_orbit_eV": 0.0, "states_at_fermi_level_with_spin_orbit_per_eV_per_atom": 0.15, "dimensions_of_bonding": 3, "is_polar": false, "nearest_neighbours_Å": {"Pd–Sb": 2.66, "Pd–Al": 2.72, "Pd–Pd": 2.72}, "neighbours": {"Pd1": "8 Pd at 2.72 Å and 4 Al at 2.82 Å [cuboctahedron]", "Pd2": "2 Sb at 2.66 Å, 6 Pd (2 at 2.72 and 4 at 2.82 Å) and 2 Al at 2.72 Å", "Al": "12 Pd (8 at 2.72 and 4 at 2.82 Å) [cuboctahedron]", "Sb": "8 Pd at 2.66 Å [distorted cube]"}, "shortest_distances_of_other_pairs_Å": {"Al–Al": 3.98, "Sb–Sb": 3.98}, "lowest_mixture_of_other_formulas": [{"formula": "Pd20Sb7", "space_group": "R-3", "share_of_atoms": 0.551, "formation_energy_eV_per_atom": -0.439, "structure_is_from": "the Materials Project"}, {"formula": "Pd2Al", "space_group": "Pnma", "share_of_atoms": 0.306, "formation_energy_eV_per_atom": -0.828, "structure_is_from": "the Materials Project"}, {"formula": "Pd5Al2", "space_group": "Pnma", "share_of_atoms": 0.143, "formation_energy_eV_per_atom": -0.731, "structure_is_by_analogy": true}], "energy_above_that_mixture_meV_per_atom": 19}, "notes_on_the_results": {"notes": ["The relaxed crystal is itself among the listed phases, one from OQMD.", "No lower state came from starting with parallel spins.", "Its electrons could fill whole bands, but these overlap the next by at least 1.50 eV."]}, "run_times": {"relaxation_and_ground_state": ["The learned potential PET-MAD, first guess at the structure, which DFT may not use (7 atoms): 9 s on 4 vCPUs (Intel Xeon).", "r²SCAN single point, 5 runs (7 atoms): from 7 s (294 k-points, light settings) to 14 s (810 k-points) on 4 vCPUs (AMD EPYC), summing to 47 s.", "r²SCAN relaxation (7 atoms, 384 k-points, 6 steps): 14 s on 4 vCPUs (AMD EPYC).", "r²SCAN single point with band energies (7 atoms, 384 k-points, bands at 175 k-points): 13 s on 4 vCPUs (AMD EPYC).", "r²SCAN single point with density of states (7 atoms, 216 k-points, 1,728-point k-mesh for the density of states): 22 s on 4 vCPUs (AMD EPYC).", "r²SCAN+SOC single point with density of states (7 atoms, 216 k-points, 1,728-point k-mesh for the density of states): 15 s on 16 vCPUs (AMD EPYC).", "Together these used 11 vCPU-minutes."]}}